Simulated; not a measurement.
{"formula": "Cs2Cd2Po2S", "space_group": "C2/m", "property": "spin–orbit splittings at the band edges", "method": {"name": "r²SCAN with spin–orbit coupling", "program": "dft", "known_error": "In our tests on 11 semiconductors with no atom heavier than tellurium, r²SCAN's split-off energies were typically 5% under the measured ones (in Carrier and Wei, arXiv:cond-mat/0403409), while its gaps are usually too narrow, and its spin splittings have had only one test against measurement (Sakano et al., arXiv:1205.3005)."}, "notes": ["The bands, and so the gap, were made self-consistent with spin–orbit coupling, with no atom moved.", "The crystal has an inversion, which with time reversal keeps every level twofold, so no band's spins are split.", "The remaining notes are on the crystal's structure and ground state.", "Nearly all the compounds of Po from which the hull is built are copies of like elements' compounds, so a missing competing phase is likelier than usual.", "Without spin–orbit coupling, the gap in r²SCAN+rVV10 of a compound of Pb, Bi or Po can be far wider than the real one, as it is in PbTe and Bi₂Te₃.", "With spin–orbit coupling a gap in r²SCAN+rVV10 is usually too narrow, so it needn't be nearer the real one than the gap without."], "structure": {"cell": {"a": 14.79, "b": 4.736, "c": 8.998, "beta": 121.5}, "sites": [["Cs", "4i", 0.447, 0, 0.6915], ["Cd", "4i", 0.1866, 0, 0.0703], ["Po", "4i", 0.1878, 0, 0.7358], ["S", "2a", 0, 0, 0]], "relaxed_in": "r²SCAN+rVV10", "starting_structure": "a guess, made by putting other elements into another crystal's structure, with its cell estimated from like compounds, by learned potentials and a fit to DFT's volumes"}, "values": {"r²SCAN_gap_without_the_coupling_eV": 1.54, "r²SCAN_gap_with_the_coupling_eV": 1.03, "valence_top_at": "Γ", "conduction_bottom_at": "Γ", "valence_spin_splitting_meV": 0, "valence_spin_splitting_coefficient_α_eV_Å": 0, "conduction_spin_splitting_meV": 0, "conduction_spin_splitting_coefficient_α_eV_Å": 0}, "ground_state": {"method": "r²SCAN+rVV10", "program": "dft", "energy_above_hull_meV_per_atom": 4, "magnetic_order": "none"}, "notes_on_the_results": {"notes": ["Without the coupling, the valence edge at Γ has three levels within 201 meV. With it, the second pair of levels there lies 205 meV lower than the first, and the third 1.13 eV lower. The closest fit to one threefold level has a split-off energy of 1.02 eV. That doesn't count as a value, since without the coupling another level lies 904 meV lower, and the coupling here may be strong enough to mingle the two.", "Without the coupling, the conduction edge isn't a threefold level that lies clear of the other bands, so it gets no split-off energy."]}, "run_times": {"this_property": ["r²SCAN single point, 2 runs (7 atoms): 13 s (45 k-points) and 33 s (144 k-points) on 4 vCPUs (Intel Xeon).", "r²SCAN single point with band energies, 2 runs (7 atoms, 45 k-points): 15 s (bands at 5 k-points) and 39 s (bands at 85 k-points) on 4 vCPUs (Intel Xeon).", "r²SCAN+SOC single point with band energies (7 atoms, 45 k-points, with a search for the band edges over many further k-points): 63 s on 16 vCPUs (AMD EPYC).", "Together these used 23 vCPU-minutes."]}}